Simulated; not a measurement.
{"formula": "Ba2SrPt", "space_group": "Pnna", "property": "surface energy and work function", "of": {"face": "(0 0 1)", "terminations": ["2 Sr, with Pt at 2.12 Å beneath it as cut", "Pt, with 2 Ba at 0.15 Å beneath it as cut"]}, "method": {"name": "r²SCAN on a slab", "program": "dft", "known_error": "In our r²SCAN tests, work functions were 0.2 eV too low on average and up to 0.7 (37 faces of 16 crystals), and five elements' mean surface energies within 21% of measurement; compounds' are untested."}, "notes": ["The surface stress is rough: in our test on one face of a metal, it went from 0.8 to 1.9 N/m with the mesh and the thickness.", "The cut breaks 3.4 Sr–Pt (3.04 Å) bonds per nm², for the two new faces together.", "The slab's two sides differ, so its energy and stress are their means, and any pair of numbers is in the order of the terminations.", "The slab is bare and stoichiometric. A learned potential (PET-OMat) chose its cut and starting positions, from which r²SCAN relaxed it, with its middle held. A reconstruction may have been missed, and no other thickness was tried.", "The values leave out spin–orbit coupling."], "structure": {"cell": {"a": 7.919, "b": 7.402, "c": 13.252}, "sites": [["Ba", "8e", 0.0765, 0.229, 0.0789], ["Sr", "4d", 0.6053, 0.25, 0.25], ["Pt", "4c", 0.25, 0, 0.9096]], "relaxed_in": "r²SCAN", "starting_structure": "a calculated one from the Alexandria database", "slab": {"atoms": 16, "thickness_A": 13.3, "surface_cell": {"a": 7.4, "b": 7.92, "gamma": 90.0}}}, "values": {"mean_surface_energy_J_per_m2": 0.45, "work_function_eV": [2.44, 2.31], "mean_tensile_surface_stress_averaged_over_directions_N_per_m": 0.1, "outer_atoms_move_out_from_slab_middle_A": [{"Sr": -0.08}, {"Pt": -0.31}]}, "ground_state": {"method": "r²SCAN", "program": "dft", "energy_above_hull_meV_per_atom": 0, "magnetic_order": "none"}, "notes_on_the_results": {"notes": ["Another cut of this face gives 0.45 J/m²."]}, "run_times": {"this_property": ["The learned potential PET-OMat, first guess at the structure, which DFT may not use (16 atoms): 13 s on 4 vCPUs (AMD EPYC).", "The learned potential PET-OMat, screening and relaxations of candidate slabs, 3 runs (at most 112 atoms): from 35 s (1 face) to 4.8 min (14 faces) on 16 vCPUs, summing to 6.1 min.", "r²SCAN relaxation in a fixed cell, 6 runs (cell with vacuum): from 64 s (16 atoms, 25 k-points, 5 steps) to 3.0 min (32 atoms, 15 k-points, 5 steps) on 16 vCPUs (Intel Xeon), summing to 14 min.", "r²SCAN single point, 10 runs: from 41 s (16 atoms, 56 k-points, cell with vacuum) to 3.2 min (32 atoms, 35 k-points, cell with vacuum) on 16 vCPUs (Intel Xeon), summing to 19 min.", "Together these used 11 vCPU-hours.", "These runs were for 6 cuts of its faces together."]}}